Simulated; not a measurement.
{"formula": "Ca2AgO2(AsO4)", "space_group": "Cmc2_1", "property": "electric field gradients and quadrupole couplings", "method": {"name": "r²SCAN", "program": "dft", "known_error": "In our tests on 74 crystals, 83 quadrupole couplings of various elements lay typically 10% from the measured ones, and within 25% four times in five, though small ones can be far off."}, "notes": ["The gradients are for atoms at rest. Vzz is the tensor's principal value of largest size. A coupling is the size of eQVzz/h, for the isotope's tabulated quadrupole moment Q (Stone, IAEA, INDC(NDS)-0833, 2021). A site's number counts its element's sites in the structure's order.", "The remaining notes are on the crystal's structure and ground state.", "In our tests on oxides and fluorides of Cu or Ag that is beyond divalent, the gap in r²SCAN was typically 45 to 65% narrower than HSE06's, which may itself be too wide."], "caution": "Some of these results are doubtful; see the notes after them.", "values": {"sites": {"Ag": {"Vzz_1e21_V_per_m2": -6.16, "asymmetry": 0.35}, "Ca": {"Vzz_1e21_V_per_m2": -1.21, "asymmetry": 0.9, "isotope": "43Ca", "quadrupole_coupling_size_MHz": 1.2, "highest_NQR_line_MHz": 0.234}, "As": {"Vzz_1e21_V_per_m2": 2.07, "asymmetry": 0.11, "Vzz_axis": "along b", "isotope": "75As", "quadrupole_coupling_size_MHz": 15.5, "highest_NQR_line_MHz": 7.79}, "O1": {"Vzz_1e21_V_per_m2": 13.0, "asymmetry": 0.06, "isotope": "17O", "quadrupole_coupling_size_MHz": 8.07, "highest_NQR_line_MHz": 2.42}, "O2": {"Vzz_1e21_V_per_m2": 10.9, "asymmetry": 0.08, "isotope": "17O", "quadrupole_coupling_size_MHz": 6.77, "highest_NQR_line_MHz": 2.03}, "O3": {"Vzz_1e21_V_per_m2": 12.0, "asymmetry": 0.14, "isotope": "17O", "quadrupole_coupling_size_MHz": 7.44, "highest_NQR_line_MHz": 2.22}, "O4": {"Vzz_1e21_V_per_m2": -13.7, "asymmetry": 0.08, "isotope": "17O", "quadrupole_coupling_size_MHz": 8.48, "highest_NQR_line_MHz": 2.54}}}, "structure": {"cell": {"a": 9.081, "b": 11.52, "c": 5.549}, "sites": [["Ag", "4a", 0, 0.0179, 0], ["Ca", "8b", 0.1904, 0.3827, 0.0171], ["As", "4a", 0, 0.313, 0.5629], ["O", "4a", 0, 0.3092, 0.2592], ["O", "4a", 0, 0.4488, 0.6882], ["O", "8b", 0.1524, 0.2509, 0.6803], ["O", "8b", 0.1556, 0.0133, 0.2539]], "relaxed_in": "r²SCAN", "starting_structure": "a calculated one from the Open Quantum Materials Database"}, "ground_state": {"method": "r²SCAN", "program": "dft", "energy_above_hull_meV_per_atom": 68, "magnetic_order": "none"}, "notes_on_the_results": {"notes": ["Among the atoms of As, Vzz lies along 2 different directions.", "By Löwdin's projections, As's p orbital along the axis of Vzz holds 0.69 electrons, and the two across it 0.68 each on average. These counts move charge from anions to cations, so they compare only between sites with like neighbours, and to about 0.03 electron. In our tests an imbalance of under 0.2 electron followed the gradient poorly.", "Where the asymmetry is near 1, Vzz's sign and axis say little."]}, "run_times": {"this_property": ["r²SCAN single point with electric field gradients (20 atoms, 128 k-points): 32 s on 4 vCPUs (AMD EPYC).", "r²SCAN single point (20 atoms, 128 k-points): 54 s on 4 vCPUs (AMD EPYC).", "Together these used 5.7 vCPU-minutes."]}}